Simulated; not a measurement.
{"formula": "TiCoAs", "space_group": "Pnma", "property": "vacancy", "of": {"defect": "As vacancy", "charge": 0}, "method": {"name": "r²SCAN supercell, relaxed in a fixed cell", "program": "dft", "known_error": "In 25 pure metals the vacancy's energy was 0.3 eV from the measured one on average and up to 1.1 eV off; no alloy or metallic compound was checked, and of magnetic compounds only two oxides, whose O vacancies were 0.3 and 0.9 eV too high."}, "notes": ["It is in a supercell of 48 atoms that repeats every 9.3 Å.", "In the compound the chemical potential of As is at most its element's, and wherever it is lower, the vacancy costs less by as much.", "The remaining notes are on the crystal's structure and ground state.", "r²SCAN puts the magnetic metals Cr, Fe and Co too low in energy beside many of their compounds, so one that has been made can seem unstable, most of all where that element is among its competing phases."], "caution": "Some of these results are doubtful; see the notes after them.", "structure": {"cell": {"a": 6.2, "b": 3.679, "c": 6.989}, "sites": [["Ti", "4c", 0.0242, 0.25, 0.1846], ["Co", "4c", 0.1362, 0.25, 0.5623], ["As", "4c", 0.2614, 0.25, 0.8803]], "relaxed_in": "r²SCAN", "starting_structure": "a calculated one from the Materials Cloud three-dimensional crystals database, as copied in the data set Massive Atomic Diversity"}, "values": {"formation_energy_with_its_atom_put_in_its_element_eV": 4.02, "the_same_with_no_atom_moved_eV": 4.7, "element_as": "black As (space group Cmce, not its usual form)", "change_of_net_moment_muB": null}, "ground_state": {"method": "r²SCAN", "program": "dft", "energy_above_hull_meV_per_atom": 95, "magnetic_order": "none"}, "notes_on_the_results": {"notes": ["Relaxing moves the nearest atoms: 4 Co by up to 0.28 Å inwards; 5 Ti by 0.09 to 0.26 Å inwards. The distances that shorten by 0.4 Å or more, to under 3.6 Å, are 1 Ti–Ti from 3.68 to 3.20 Å and 1 Co–Co from 3.68 to 3.13 Å.", "Some of its spins oppose each other, with up to 0.9 μB on one atom.", "A learned potential (PET-OMat) gave DFT its first guess, and found no other low minimum by pushing the atoms around this vacancy.", "It came out with a moment of 1.3 μB, which isn't settled, since r²SCAN gives false moments to some non-magnetic metals.", "The remaining notes are on the crystal's structure and ground state.", "The crystal lies 95 meV per atom above another structure of this formula, one built by analogy with a form of TiCoSb, in space group F-43m."]}, "run_times": {"this_property": ["The learned potential PET-OMat, relaxations of a supercell with a vacancy (47 atoms, 1 defect position): 32 s on 16 vCPUs (AMD EPYC).", "r²SCAN relaxation in a fixed cell, 3 runs (3×3×3 k-mesh): from 64 s (48 atoms, 4 steps) to 7.3 min (47 atoms, spin-polarised, 10 steps) on 16 vCPUs (Intel Xeon), summing to 9.9 min.", "r²SCAN single point, 5 runs: from 38 s (12 atoms, 864 k-points) to 21 min (47 atoms, 6×6×6 k-mesh, spin-polarised) on 16 vCPUs (Intel Xeon), summing to 34 min.", "r²SCAN single point (12 atoms, 108 k-points): 19 s on 4 vCPUs (Intel Xeon).", "Together these used 12 vCPU-hours.", "Its runs, timed or not, include those on the perfect crystal, but not any shared ones behind its element's energy."]}}